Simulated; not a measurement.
{"formula": "NiIrSi2", "space_group": "Pmc2_1", "property": "Bader charges", "method": {"name": "r²SCAN, with Bader's analysis of the density", "program": "our DFT code", "known_error": "In our tests on over 100 crystals, our DFT code's and VASP's mean charges of an element differed by 0.01 e in the median, and by about 0.3 e at most, in perchlorates, where our DFT code's match a calculation with all the electrons."}, "notes": ["Sites are numbered by element in the order of the structure's list, and are given only where an element's atoms differ by 0.05 e or more.", "A Bader charge is not an oxidation state: in a salt it's usually smaller, and in an alloy it also counts how the atoms share the space.", "Our own script averages the atoms' charges, and gives any maximum of the density on a bond between two like atoms of a non-metal or metalloid to those atoms.", "Electrons between the atoms, as in an electride, count as an atom's unless the density has a maximum there.", "The values leave out spin–orbit coupling."], "values": {"mean_charges_e": {"Ni": -0.43, "Ir": -1.37, "Si": 0.9}, "charges_of_unlike_sites_e": {"Si1": 0.99, "Si2": 0.81}, "mean_basin_volumes_Å3": {"Ni": 12.2, "Ir": 19.2, "Si": 10.6}}, "structure": {"cell": {"a": 3.312, "b": 5.906, "c": 5.368}, "sites": [["Ni", "2a", 0, 0.0481, 0], ["Ir", "2b", 0.5, 0.4373, 0.0059], ["Si", "2a", 0, 0.3131, 0.3227], ["Si", "2b", 0.5, 0.1684, 0.6786]], "relaxed_in": "r²SCAN", "starting_structure": "a calculated one from the Open Quantum Materials Database"}, "ground_state": {"method": "r²SCAN", "program": "our DFT code", "energy_above_hull_meV_per_atom": 29, "magnetic_order": "none"}, "notes_on_the_results": {"notes": ["The remaining notes are on the crystal's structure and ground state.", "Another structure of this formula, one from our own calculations in space group Pmn2_1, lies 29 meV per atom below the crystal."]}, "run_times": {"this_property": ["Our DFT code, r²SCAN single point with Bader charges (8 atoms, 840 k-points): 55 s on 4 vCPUs (AMD EPYC)."]}}